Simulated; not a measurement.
{"film": "amorphous In–Zn oxide (In:Zn = 1:3)", "defect": "one F in place of an O", "series": "F atoms in place of O in amorphous In–Zn oxide (In:Zn = 1:3), from site to site", "method": "Plane-wave PAW DFT in our DFT code, at the one k-point (¼, ¼, ¼) and at the film's own fixed lattice. r²SCAN found the structures, with the middle of a smooth cutoff at 330 eV in the searches and then at 540 eV. HSE06, DD-PBE0 and HISS are single points at those structures, at 510 eV. DD-PBE0 has 1/ε∞ = 0.252 of exact exchange, by the film's calculated ε∞, and HISS is a double range-separated hybrid. An even number of electrons was relaxed without spin, and then tested for a lower magnetic state in r²SCAN, but not in the hybrids. \"HSE06, relaxed\" is no single point, but has each structure converged again in HSE06. At each charge DFT relaxed starting structures about the site. Where a first round of those gave a form of the wanted sort, with an even number of electrons, a learned potential proposed more. The lowest form of that sort was taken, which needn't be the lowest in the cell. Where hops were searched, it then settled, step by step, into any lower minimum that it reaches with its charge kept, either over less than 0.2 eV or, if that minimum is no hop away, by a way no higher than its lowest hop. The film wasn't annealed about it. At +1 it's the ion F⁻ at the chosen O's site, or within 2.5 Å of it. At −1, r²SCAN searched for a form that traps two further electrons on metals, of which one lies within 4.2 Å of that site or of the ion. Where there is none, or the level (+1/−1) lies over the conduction edge, it's a shallow donor as far as this search shows, and any such trap is at most metastable. Its starts had the ion at or beside its site, so that form and level are for an ion that has had no time to diffuse away. Parting into a neutral vacancy and a distant ion is often lower, and is estimated apart, where both were calculated. That adds the vacancy's formation energy to that of the added ion that is its cell's lowest in r²SCAN, with no interaction or barrier. Charge 0 wasn't searched, since all three traps of one electron that we tested gave it to the band in a larger cell. A formation energy has the Fermi level at the same method's conduction edge, counts F from ½F₂ and O from ½O₂ at rest, and has Kumagai and Oba's correction for a charge's images. A level (q/q′) is the Fermi level at which those charges' lowest forms tie. Unless they say otherwise, levels are counted from the same method's conduction edge in the perfect cell, with its atoms at rest, so a positive one is in the band. The valence edge is that cell's highest filled level, and a level under it means that the holes would rather be in the band. Two charges' forms may lie at different places, and what is calculated from both then includes the energy of that move. The edges are from a 2×2×2 mesh through Γ. Electrons that spread over more than a quarter of the atoms are the band's, and give no value. Atoms' charges and spins, lengths and harmonic wavenumbers are r²SCAN's, the last with all but the defect's own atoms held. A free energy adds the ideal gases, those atoms' modes and an O₂'s spin states, less the chosen O's three modes for each O of the film that those atoms include or replace, and no other change in the film's vibrations or edges. To see whether the glass itself had relaxed, each of r²SCAN's forms was undone and relaxed, which can miss a gain. A form one hop away wasn't, and may include one. It's the end of a hop that was recorded, and others may end lower. In, Ga and Zn count as bonded to O, F or N within 2.65, 2.35 and 2.5 Å, and to Cl within 0.35 more. Two anions are bonded within 2.1 Å, or 2.3 with Cl. A metal's count of O leaves out an added O₂. Its bond to O is broken or made if it passes that length by 0.15 Å on both sides. Coordinates are in Å from the middle of the defect's anions, or from the O that has most of a lone hole, as are a form's distances to the chosen site and to other forms. The film's change leaves out any atom that is added or taken out, with its bonds.", "film's_making": "The film is modelled by 7 cubic, periodic and stoichiometric cells of 153 atoms, with no surface and no hydrogen of their own. A learned potential cooled each from a melt, at 30 K/ps from 1,900 to 700 K, at no pressure. Most compositions were cooled more slowly, but those like this one then tend to crystallise. 3 more of this film's cells were dropped for beginning to crystallise. r²SCAN relaxed the cells to zero pressure, though a cube keeps a shear stress of about 1 GPa, and aged them: it put a vacancy (neutral, and +2) or a proton at each O, or a hydride beside each metal atom, relaxed, undid that and relaxed again, and kept any form that was over 0.04 eV lower with no O–O or metal–metal bond. A wider search can still find lower ones. A sputtered or ALD film isn't made so, and its structure may differ.", "known_errors": "At 30 sites of ten such defects in three compositions, r²SCAN's search was repeated with up to twice the starts and other random shakes. Of their 55 forms, 51 kept their energy within 0.05 eV. The other four differed by 0.3 to 0.5 eV (20 to 35% of r²SCAN's mean gap), two each way, so a search can miss a lower form. The two that fell were among the five traps beside F or Cl, so the level (+1/−1) may well be too high, there by 0.15 eV. In cells four times as large, relaxed again in r²SCAN at the lower cutoff and with no new search, 55 formation energies moved by 0.13 eV, and 39 levels by 0.12 (root mean squares; both about 9% of that gap). Those of charged added O, of two holes and of two trapped electrons moved by up to 0.5. At the same structures, 16 r²SCAN levels differed in VASP by 0.04 eV, and 47 formation energies by 0.08 (root mean squares; 3 and 6% of that gap). From each method's conduction edge, 27 two-electron levels of added O, and of N, F or Cl in an O's place, lay on average 0.60 eV higher in r²SCAN than in the RPA with G₀W₀'s edge, and 0.42 higher in HSE06 (20 and 14% of G₀W₀'s gap). DD-PBE0's and HISS's differed from the RPA's by 2 and 4% of it (root mean squares).", "lab_check": "No energy or level of this defect in an amorphous film was compared with a measurement, so those and their trends with composition are unchecked. In crystals, the enthalpies of making ZnF₂ and GaF₃ from their metals' oxides and F₂, with O₂ given off, were compared with measured ones, at 298 K and with r²SCAN's harmonic modes. HSE06's were 2.5% off (0.05 eV for each F; a root mean square), within our bar of 0.2 eV, r²SCAN's and DD-PBE0's 3%, and HISS's 6%. In crystalline In₂O₃ and ZnO, r²SCAN's search found no form that traps further electrons. That agrees with measured films of In₂O₃ and (Mg,Zn)O, in which F is a shallow donor, though most of their F gives no carrier. HSE06's gap of amorphous InGaZnO₄ is 21% under measured ones, and DD-PBE0's and HISS's are 8 to 9% over.", "cell": {"atoms": "In18 Zn54 O81", "side_Å": 12.36, "film's_density_g/cm³": 6.03}, "site": "cell 4, site 120 (In2Zn2), an O that was chosen at random, apart from its cell's others", "that_O_in_the_perfect_film": {"its_metals_(and_how_many_O_each_has)": "Zn at 1.99 Å (3 O), Zn at 2.02 Å (4 O), In at 2.13 Å (6 O), In at 2.30 Å (6 O)", "Bader_charge_e": -1.29, "electron's_potential_energy_over_the_mean_at_O_eV": -0.46, "atoms_within_3.5_Å_of_it_xyz": "O 0.00 0.00 0.00; Zn -0.96 1.71 0.33; Zn -0.78 -1.43 1.20; In -0.49 -0.36 -2.04; In 2.27 -0.15 -0.39; Zn 0.73 0.68 2.61; O 1.63 -0.09 -2.43; O 0.10 2.42 1.71; O 2.43 0.53 1.66; O 2.08 2.24 -0.66; O -2.69 -1.41 0.77; O -0.74 -2.54 -1.68; O -0.32 -0.86 3.02; O -2.64 -0.39 -1.69; O 2.25 -2.27 0.04; O -0.79 1.77 -2.75; O -2.63 2.18 -0.48; Zn -3.44 0.33 0.21; Zn 0.64 -3.36 -0.56; Zn 0.49 2.98 -1.72; Zn 2.10 2.52 1.21"}, "cell's_gap_eV": {"r²SCAN": 1.01, "HSE06": 2.14, "DD-PBE0": 2.85, "HISS": 3.04, "HSE06, relaxed": 2.18}, "calculated_static_permittivity_in_the_correction": 13.3, "charges": [{"charge": "+1", "starting_structures": "26", "it_is": "a fluoride ion", "its_anions": [{"atom": "F", "its_metals_(and_how_many_O_each_has)": "In at 2.16 Å (5 O), In at 2.31 Å (4 O), Zn at 2.46 Å (4 O)", "Bader_charge_e": -0.81}], "from_the_chosen_site_Å": 0.27, "film's_change": {"furthest_move": "Zn by 1.78 Å", "move_over_0.5_Å": "11 Zn, 3 In and 3 O", "bonds_broken": "3 In–O and 10 Zn–O", "bonds_made": "4 In–O and 12 Zn–O"}, "atoms_within_3.5_Å_xyz": "F 0.00 0.00 0.00; In -0.70 -0.23 -2.02; In 2.24 -0.27 -0.48; Zn 0.38 0.88 2.26; O 2.25 0.70 1.40; O 1.40 -0.08 -2.38; Zn -0.82 2.62 -0.64; O -0.05 2.55 1.22; Zn -1.27 -1.80 2.03; O -2.69 -1.12 0.81; O -0.89 -2.38 -1.64; O 2.13 -2.30 -0.09; O -0.67 1.90 -2.53; O -0.25 -0.68 3.19; Zn -3.21 0.68 0.27; O -2.77 -0.33 -1.77; Zn 0.40 -3.25 -0.49; Zn 1.92 2.68 1.05; O 2.29 2.49 -0.86", "its_own_atoms'_wavenumbers_cm⁻¹": [352, 250, 150], "formation_energy_eV": {"r²SCAN": -1.51, "HSE06": -1.38, "DD-PBE0": -1.07, "HISS": -1.15, "HSE06, relaxed": -1.35}, "of_which_the_images'_correction_in_r²SCAN_eV": 0.06, "to_add_for_a_free_energy_eV": {"against": "1 bar of F₂ and 0.2 bar of O₂"}}, {"charge": "−1", "starting_structures": "42, of which 30 shared their charge with a band, or had no bond to hold it", "it_is": "a fluoride ion, with two electrons trapped near it", "its_anions": [{"atom": "F", "its_metals_(and_how_many_O_each_has)": "Zn at 2.04 Å (3 O), In at 2.25 Å (5 O), Zn at 2.39 Å (4 O), In at 2.52 Å (4 O)", "Bader_charge_e": -0.83}], "trapped_electrons": {"of_the_highest_filled_level": "In with 4 O has 17% (and gains 0.56 e), Zn with 2 O has 16% (and gains 0.36 e)", "closest_of_those_metals": "In–Zn at 2.67 Å, against 3.17 in the perfect film"}, "from_the_chosen_site_Å": 0.72, "film's_change": {"furthest_move": "Zn by 1.01 Å", "move_over_0.5_Å": "1 Zn and 3 O", "bonds_broken": "1 In–O and 2 Zn–O", "bonds_made": "2 Zn–O"}, "atoms_within_3.5_Å_xyz": "F 0.00 0.00 0.00; Zn -1.27 -1.19 1.07; In 2.09 0.27 -0.80; Zn 0.35 1.13 2.07; In -0.78 0.36 -2.37; Zn -1.30 2.12 -0.43; O 2.13 1.04 1.21; O 1.97 -1.83 -0.39; O -0.60 -0.41 2.72; O -1.07 -1.83 -2.00; Zn 0.30 -2.81 -0.99; O -0.34 2.79 1.09; O -3.00 -0.84 0.31; O 1.35 0.41 -2.80; O -0.78 -3.01 0.62; O 1.74 2.71 -1.13", "its_own_atoms'_wavenumbers_cm⁻¹": [332, 229, 187], "trapped_electrons'_Kohn–Sham_level_from_the_conduction_edge_eV": {"r²SCAN": 0.07, "HSE06": -0.46, "DD-PBE0": -1.12, "HISS": -0.89, "HSE06, relaxed": -0.63}, "formation_energy_eV": {"r²SCAN": 1.08, "HSE06": 0.84, "DD-PBE0": 0.54, "HISS": 0.68, "HSE06, relaxed": 0.8}, "of_which_the_images'_correction_in_r²SCAN_eV": 0.07, "to_add_for_a_free_energy_eV": {"against": "1 bar of F₂ and 0.2 bar of O₂", "100 °C": -0.07}}], "between_the_charges'_forms_in_r²SCAN_Å": {"+1 and −1": 0.5}, "levels_from_the_conduction_edge_eV": {"(+1/−1)": {"r²SCAN": 1.3, "HSE06": 1.11, "DD-PBE0": 0.8, "HISS": 0.92, "HSE06, relaxed": 1.08}}, "stablest_of_these_charges_at_the_conduction_edge,_before_any_hop": {"r²SCAN": "+1", "HSE06": "+1", "DD-PBE0": "+1", "HISS": "+1", "HSE06, relaxed": "+1"}, "those_methods_agree_on_it": true, "formation_energy_of_this_site's_bare_vacancy,_before_any_settling_elsewhere,_by_charge_eV": {"+2": {"r²SCAN": 2.94, "HSE06": 3.07, "DD-PBE0": 3.72, "HISS": 4.05, "HSE06, relaxed": 3.08}, "0": {"r²SCAN": 3.61, "HSE06": 3.34, "DD-PBE0": 3.37, "HISS": 3.8, "HSE06, relaxed": 3.33}}, "energy_of_filling_it_from_½F₂,_with_electrons_at_the_conduction_edge_eV": {"from charge 0 to +1": {"r²SCAN": -5.12, "HSE06": -4.72, "DD-PBE0": -4.44, "HISS": -4.95, "HSE06, relaxed": -4.68}, "from charge +2 to +1": {"r²SCAN": -4.45, "HSE06": -4.45, "DD-PBE0": -4.79, "HISS": -5.2, "HSE06, relaxed": -4.44}}, "if_it_parts_into_that_vacancy_and_a_distant_ion": {"added_ions_compared_in_this_cell": 2, "formation_energy_of_the_lowest_at_−1_eV": {"r²SCAN": -2.93, "HSE06": -2.88, "DD-PBE0": -3.21, "HISS": -3.51, "HSE06, relaxed": -2.9}, "its_sum_with_the_neutral_vacancy's_eV": {"r²SCAN": 0.67, "HSE06": 0.46, "DD-PBE0": 0.17, "HISS": 0.29, "HSE06, relaxed": 0.43}, "that_sum_over_the_searched_form_at_−1_eV": {"r²SCAN": -0.41, "HSE06": -0.38, "DD-PBE0": -0.37, "HISS": -0.39, "HSE06, relaxed": -0.38}, "level_(+1/−1)_with_that_sum,_from_the_conduction_edge_eV": {"r²SCAN": 1.09, "HSE06": 0.92, "DD-PBE0": 0.62, "HISS": 0.72, "HSE06, relaxed": 0.89}, "note": "The bare vacancy is shallow in r²SCAN, so the band may take its electrons."}, "notes": ["At charge +1, this is the form into which it settled while its hops were searched, 0.56 eV under the first search's lowest in r²SCAN. ", "At charge +1, the film doesn't go back once the defect is undone, but in r²SCAN stays 0.25 eV over where it began.", "At charge −1, in r²SCAN, the highest filled level lies over the conduction edge or within 0.3 eV of it, so in a larger cell the band may take its electrons.", "In r²SCAN, HSE06, DD-PBE0, HISS and relaxed HSE06 it's a shallow donor here, unless the ion can leave its site behind, and this form at −1 is at most metastable."], "note_on_the_runs": "A run of rough relaxations has up to four, with the time of all and the steps of the longest.", "run_times": ["rough r²SCAN relaxations of a search, in our DFT code, 35 runs (153 atoms): 76 to 1,004 s each on 4 vCPUs (AMD EPYC, Intel Xeon).", "relaxations with a learned potential, and not DFT (153 atoms): 6 s on one shared H100.", "r²SCAN relaxation and single point, in our DFT code, 4 runs (153 atoms): 134 to 317 s each on 8 vCPUs (AMD EPYC, Intel Xeon).", "single points in HSE06, DD-PBE0, HISS, with the search for lower states, in our DFT code, 3 runs (153 atoms): 36 to 62 s each on one H100.", "HSE06 relaxation and single point, in our DFT code, 3 runs (153 atoms): 19 to 43 s each on one H100.", "r²SCAN force constants by finite differences, in our DFT code, 4 runs (153 atoms): 186 to 337 s each on 8 vCPUs (AMD EPYC, Intel Xeon).", "the molecule F₂ in each method, with its modes, in our DFT code (2 atoms): 129 s on 8 vCPUs (AMD EPYC).", "the molecule O₂ in each method, in our DFT code (2 atoms): 72 s on one H200.", "rough r²SCAN relaxations of a search, in our DFT code (153 atoms): 7 s on one H200.", "r²SCAN relaxation and single point, in our DFT code (153 atoms): 16 s on one H200.", "single points in HSE06, DD-PBE0, HISS, with the search for lower states, in our DFT code (153 atoms): 40 s on one H200.", "HSE06 relaxation and single point, in our DFT code (153 atoms): 24 s on one H200.", "single points in r²SCAN, HSE06, DD-PBE0, HISS, with the search for lower states, in our DFT code (153 atoms): 109 s on one H200.", "single points in HSE06, with the search for lower states, in our DFT code (153 atoms): 31 s on one H200."]}